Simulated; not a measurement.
{"molecule": "As(iPr)3", "what": "How triisopropylarsine ionises, takes up an electron and breaks into ions, in the gas", "formula": "C9H21As", "ligands": {"iPr": "isopropyl"}, "about": "Each species is calculated as one molecule in vacuum, in its lowest form found. Molecules are chosen to fill series, and some have never been made.", "series": ["The ions of M(iPr)3, in the gas", "The ions of AsX3, in the gas", "The ions of AsH₃₋ₙ(iPr)ₙ, in the gas", "The ions of AsMe₃₋ₙ(iPr)ₙ, in the gas", "The ions of As(iPr)₃₋ₙClₙ, in the gas", "Ions by the loss of iPr from M(iPr)3, in the gas", "Ions by the loss of X from AsX3, in the gas"], "method": {"program": "PySCF 2.15.1, with density fitting. Our own code converges most of its orbitals, by direct minimisation, moves the atoms, and does some of its sums in a faster order.", "structures": "Relaxed in ωB97X-D3(BJ) and def2-TZVP (def2-SVP on C and H past 12 atoms), with core potentials beyond Kr, and with diffuse s and p functions for an anion. Differences of its forces gave the harmonic vibrations. Hirshfeld's charges and spins rest on spherical, spin-restricted Hartree–Fock atoms in their ground configurations, with fractional fillings.", "search": "A neutral's shapes, conformers and spins were searched with the learned potential OrbMol-v2, and then with DFT. Each ion was relaxed in its likely spins, first in def2-SVP, from the neutral's structure, from forms that the potential proposed and, with up to 8 atoms, from stretched and bent ones. It's the lowest form that any start reached, even if its bonds changed. Other isomers weren't searched for, and may lie lower.", "energies": "Differences of single points on those structures, with all electrons and scalar relativity (X2C), in x2c-TZVPPall with diffuse s, p and d functions (on H, x2c-TZVPall with a diffuse s). Each electronic state is the lowest found in ωB97X-D3(BJ), and the other methods start from it. Open shells are unrestricted, and so is a singlet where that was found to lower it. The main method is ωB97M-V, whose VV10 term is added after convergence, and B2GP-PLYP is a double hybrid. Each species has the spin that is lowest in ωB97M-V, unless all three other functionals put another lower. PBE0, and r²SCAN more so, tend to spread a hole or an extra electron too widely, which makes such ions too stable. An anion counts only if it holds its electron, in ωB97M-V and at its own structure, since the energy of one that doesn't depends on the basis.", "shared_terms": "Every method's value includes the same spin–orbit shift, from two-component X2C with Boettger's screening, in a split-valence basis, with 30% exact and 70% non-collinear Slater exchange, whose spin part is scaled where a transition metal's spin would otherwise change. In tests that scaling itself lowered a state by up to 0.14 eV (2% of an ionisation energy), and which states had it isn't recorded. The shift can also miss much of a degenerate level's lowering, which matters most in small radicals of heavy metals. Adiabatic values and thresholds are for 0 K, with the same unscaled zero-point energies. Vertical ones have none. An affinity is positive where the anion lies below the neutral.", "neutrals_whose_search_was_refined_in_PBE0-D3(BJ)_in_dft": ["As(iPr)3", "As(iPr)2", "iPr"]}, "checks_against_measurements": ["On 58 measured vertical ionisation energies of main-group molecules (all closed-shell, and mostly halides, hydrides and organics), ωB97M-V is off by a mean of 0.14 eV (1.3%), which passes the limit of 3% that was set beforehand, as do its trends. Its mean signed error is -0.7%, and its largest is 0.64 eV. Its differences between related molecules are 8% off, and 123 of the 123 that are clearly not zero have the right sign. The other methods' mean errors are PBE0-D3(BJ) 2.6% on 58, r²SCAN-D4 3.9% on 58, B2GP-PLYP-D3(BJ) 1.5% on 58, CCSD(T) 0.8% on 57.", "On 34 measured adiabatic ionisation energies of main-group molecules (mostly small hydrides, halides and alkyls, and none of Ga, In, Sn or Zn), ωB97M-V is off by a mean of 0.16 eV (1.6%), which passes the limit of 3% that was set beforehand, as do its trends. Its mean signed error is -1.5%, and its largest is 0.49 eV. Its differences between related molecules are 6% off, and 62 of the 63 that are clearly not zero have the right sign. The other methods' mean errors are PBE0-D3(BJ) 2.0% on 52, r²SCAN-D4 2.6% on 52, B2GP-PLYP-D3(BJ) 1.4% on 52, CCSD(T) 0.7% on 52. Cases that ωB97M-V was probably fitted to don't count for it.", "On 16 measured thresholds of dissociative ionisation (of halomethanes, three hydrides and three carbonyls), ωB97M-V is off by a mean of 0.25 eV (2.1%), which passes the limit of 3% that was set beforehand, as do its trends. It had no case like this one, so this counts as unchecked.", "Vertical affinities and the other thresholds have no check of their own."], "check_of_the_search": "120 of these molecules, of up to 25 atoms, were drawn at random and calculated again from other starts, with twice the search. Of 63 main-group ones, 59 kept their ionisation energies and adiabatic affinity within 0.05 eV (about 0.5% of an ionisation energy), and in 1 a value changed by over 0.2 eV or only one search found the ion. Of 57 with a transition metal, 54 kept their ionisation energies and adiabatic affinity within 0.05 eV (about 0.5% of an ionisation energy), and in none a value changed by over 0.2 eV or only one search found the ion.", "check_in_a_second_code": "Psi4 1.11 repeated ωB97M-V's single points for 56 small molecules drawn at random, from its own first guess and with no search for the electronic state. Of 99 adiabatic ionisation energies and affinities, 88 agree within 0.02 eV (about 0.2% of an ionisation energy, or 1% of an affinity), and 9 differ by over 0.1 eV. In 8 of those Psi4's total energies are the higher, as they would be if it stopped in a higher state. The median difference is 0.3 meV. ", "ionisation": {"vertical_ionisation_energy": {"eV": {"ωB97M-V": 7.95, "PBE0-D3(BJ)": 7.81, "r²SCAN-D4": 7.8, "B2GP-PLYP-D3(BJ)": 7.92}, "agreement": "They agree on its sign, and span 0.15 eV (2% of ωB97M-V's).", "of_which_eV": {"spin–orbit": 0.0}}, "adiabatic_ionisation_energy": {"eV": {"ωB97M-V": 7.37, "PBE0-D3(BJ)": 7.21, "r²SCAN-D4": 7.22, "B2GP-PLYP-D3(BJ)": 7.31}, "agreement": "They agree on its sign, and span 0.16 eV (2% of ωB97M-V's).", "of_which_eV": {"zero-point": 0.0, "spin–orbit": 0.0}}, "the_ion's_relaxation_from_the_neutral's_structure_in_ωB97M-V_eV": -0.58, "the_orbital_that_is_emptied_in_ωB97M-V": {"percent_on": {"As 4p": 64, "C 2p": 18, "As 4s": 10, "H 1s": 6}, "rms_radius_Å": 1.8, "without_that_electron_it_is_a": "doublet"}}, "attachment": {"notes": ["At the neutral's structure, As(iPr)3⁻ isn't bound in these calculations, so no vertical affinity is given.", "No form of As(iPr)3⁻ was found that holds its electron and lies less than 1 eV above As(iPr)3, in ωB97X-D3(BJ) and without zero-point energy."]}, "breaking": {"a_threshold_is": "The least energy that an electron has to bring, for two parts at rest in their lowest forms. An ion can appear later than that, since no barrier or rate of breaking is calculated, and attachment happens only at the molecule's resonances, which aren't calculated either. A negative threshold means that the step gives out energy. To break a bond into neutrals or an ion pair, an electron usually has to excite the molecule first, which can take several eV more than the energy given. Only the breaks that are listed were calculated, and another, such as one within a ligand or the loss of H2 or HX, may need less.", "breaks": [{"parts": [{"species": "As(iPr)2", "name": "diisopropylarsenic", "spins": {"As(iPr)2": "doublet", "As(iPr)2⁺": "singlet", "As(iPr)2⁻": "singlet"}, "in_ωB97M-V_eV": {"adiabatic ionisation energy": 7.13, "adiabatic electron affinity": 0.93}}, {"species": "iPr", "name": "isopropyl radical", "spins": {"iPr": "doublet", "iPr⁺": "singlet", "iPr⁻": "singlet"}, "in_ωB97M-V_eV": {"adiabatic ionisation energy": 7.24, "adiabatic electron affinity": -0.29}}], "thresholds": [{"bond dissociation energy at 0 K": "As(iPr)3 → As(iPr)2 + iPr", "eV": {"ωB97M-V": 2.43, "PBE0-D3(BJ)": 2.32, "r²SCAN-D4": 2.14, "B2GP-PLYP-D3(BJ)": 2.4}, "agreement": "They agree on its sign, and span 0.29 eV (12% of ωB97M-V's).", "of_which_eV": {"zero-point": -0.21, "spin–orbit": 0.0}}, {"dissociative ionisation": "e⁻ + As(iPr)3 → As(iPr)2⁺ + iPr + 2 e⁻", "eV": {"ωB97M-V": 9.57, "PBE0-D3(BJ)": 9.44, "r²SCAN-D4": 9.34, "B2GP-PLYP-D3(BJ)": 9.6}, "agreement": "They agree on its sign, and span 0.26 eV (3% of ωB97M-V's).", "of_which_eV": {"zero-point": -0.23, "spin–orbit": 0.0}, "dissociation_energy_of_As(iPr)3⁺_into_these_in_ωB97M-V_eV": 2.2}, {"dissociative ionisation": "e⁻ + As(iPr)3 → As(iPr)2 + iPr⁺ + 2 e⁻", "eV": {"ωB97M-V": 9.68, "PBE0-D3(BJ)": 9.69, "r²SCAN-D4": 9.57, "B2GP-PLYP-D3(BJ)": 9.74}, "agreement": "They agree on its sign, and span 0.17 eV (2% of ωB97M-V's).", "of_which_eV": {"zero-point": -0.2, "spin–orbit": 0.0}, "dissociation_energy_of_As(iPr)3⁺_into_these_in_ωB97M-V_eV": 2.3}, {"dissociative attachment": "e⁻ + As(iPr)3 → As(iPr)2⁻ + iPr", "eV": {"ωB97M-V": 1.5, "PBE0-D3(BJ)": 1.47, "r²SCAN-D4": 1.26, "B2GP-PLYP-D3(BJ)": 1.51}, "agreement": "They agree on its sign, and span 0.25 eV (17% of ωB97M-V's).", "of_which_eV": {"zero-point": -0.26, "spin–orbit": 0.0}}, {"dissociative attachment": "e⁻ + As(iPr)3 → As(iPr)2 + iPr⁻", "eV": {"ωB97M-V": 2.73, "PBE0-D3(BJ)": 2.73, "r²SCAN-D4": 2.56, "B2GP-PLYP-D3(BJ)": 2.75}, "agreement": "They agree on its sign, and span 0.19 eV (7% of ωB97M-V's).", "of_which_eV": {"zero-point": -0.26, "spin–orbit": 0.0}}, {"ion pair": "e⁻ + As(iPr)3 → As(iPr)2⁻ + iPr⁺ + e⁻", "eV": {"ωB97M-V": 8.75, "PBE0-D3(BJ)": 8.84, "r²SCAN-D4": 8.68, "B2GP-PLYP-D3(BJ)": 8.84}, "agreement": "They agree on its sign, and span 0.16 eV (2% of ωB97M-V's).", "of_which_eV": {"zero-point": -0.25, "spin–orbit": 0.0}}]}], "notes": ["In ωB97M-V the lowest dissociative ionisation here is e⁻ + As(iPr)3 → As(iPr)2⁺ + iPr + 2 e⁻, at 9.57 eV. It's the lowest in the other methods too.", "In ωB97M-V the lowest dissociative attachment here is e⁻ + As(iPr)3 → As(iPr)2⁻ + iPr, at 1.50 eV. It's the lowest in the other methods too."]}, "structures": [{"species": "As(iPr)3", "spin": "singlet", "in_ωB97X-D3(BJ)": {"parts": [{"part": "As", "count": 1, "Hirshfeld_charge_e": 0.15}, {"part": "iPr", "count": 1, "distances_Å": {"As–C": 1.987}, "Hirshfeld_charge_e": -0.05}, {"part": "iPr", "count": 2, "distances_Å": {"As–C": 1.977}, "Hirshfeld_charge_e": -0.05}], "angles_degrees": {"C–As–C": [100, 101, 102]}, "zero_point_energy_eV": 7.748, "atoms_Å": "As 0.000 0.000 0.000; C -2.584 -0.340 1.495; C -1.159 -0.877 1.355; C -0.429 -0.868 2.702; H -3.150 -0.950 2.220; H -2.590 0.695 1.871; H -3.136 -0.354 0.545; H -1.215 -1.922 1.006; H -0.300 0.161 3.077; H -0.995 -1.431 3.464; H 0.574 -1.313 2.620; C 0.156 -2.395 -1.556; C -0.511 -1.018 -1.615; C -2.006 -1.128 -1.903; H 1.243 -2.310 -1.400; H -0.013 -2.955 -2.492; H -0.252 -3.005 -0.733; H -0.034 -0.448 -2.430; H -2.180 -1.621 -2.876; H -2.498 -0.144 -1.938; H -2.516 -1.735 -1.138; C -0.644 2.648 0.846; C -0.945 1.701 -0.318; C -0.494 2.306 -1.649; H -1.168 3.611 0.718; H 0.436 2.858 0.908; H -0.953 2.226 1.815; H -2.028 1.510 -0.359; H 0.604 2.399 -1.691; H -0.918 3.316 -1.781; H -0.813 1.698 -2.509"}}, {"species": "As(iPr)3⁺", "spin": "doublet", "⟨S²⟩_in_ωB97M-V": 0.75, "starts_relaxed": {"by the learned potential": 28, "by DFT": 3}, "in_ωB97X-D3(BJ)": {"parts": [{"part": "As", "count": 1, "Hirshfeld_charge_e": 0.48, "Hirshfeld_spin": 0.7}, {"part": "iPr", "count": 3, "distances_Å": {"As–C": 1.947}, "Hirshfeld_charge_e": 0.17, "Hirshfeld_spin": 0.1}], "angles_degrees": {"C–As–C": [111, 112, 113]}, "zero_point_energy_eV": 7.749, "atoms_Å": "As 0.000 0.000 0.000; C -2.288 -0.376 1.678; C -0.858 -0.898 1.500; C -0.009 -0.783 2.769; H -2.784 -0.971 2.461; H -2.301 0.674 2.005; H -2.892 -0.465 0.762; H -0.884 -1.950 1.172; H 0.084 0.262 3.102; H -0.493 -1.348 3.579; H 1.002 -1.192 2.629; C 0.548 -2.390 -1.472; C -0.157 -1.042 -1.630; C -1.643 -1.167 -1.988; H 1.615 -2.274 -1.232; H 0.476 -2.948 -2.418; H 0.078 -3.008 -0.692; H 0.362 -0.437 -2.390; H -1.733 -1.690 -2.954; H -2.140 -0.190 -2.093; H -2.190 -1.763 -1.240; C -0.190 2.685 0.960; C -0.607 1.830 -0.239; C -0.113 2.382 -1.576; H -0.605 3.697 0.844; H 0.905 2.777 1.023; H -0.559 2.281 1.914; H -1.707 1.726 -0.258; H 0.987 2.413 -1.619; H -0.478 3.414 -1.695; H -0.482 1.802 -2.434"}}], "run_times": ["ωB97X-D3(BJ) relaxations of a neutral species, with its vibrations, and its single points in four functionals and with spin–orbit coupling, and its ions at that structure, its Hartree–Fock orbitals and its dipole in small fields, in PySCF (31 atoms): 1,101 s on 16 vCPUs (AMD EPYC).", "search over the ions' shapes, conformers and spins, with the learned potential OrbMol-v2, 3 runs (10 to 31 atoms): 55 to 158 s each on 4 vCPUs (AMD EPYC).", "ωB97X-D3(BJ) relaxations of a cation, with its vibrations, and its single points in four functionals and with spin–orbit coupling, in PySCF (31 atoms): 1,601 s on 16 vCPUs (AMD EPYC).", "ωB97X-D3(BJ) relaxations of an anion, in PySCF (31 atoms): 782 s on 16 vCPUs (Intel Xeon).", "ωB97X-D3(BJ) relaxations of a neutral species, with its vibrations, and its single points in four functionals and with spin–orbit coupling, and its ions at that structure, its Hartree–Fock orbitals and its dipole in small fields, in PySCF (21 atoms): 733 s on 8 vCPUs (AMD EPYC).", "ωB97X-D3(BJ) relaxations of a cation, with its vibrations, and its single points in four functionals and with spin–orbit coupling, in PySCF (21 atoms): 1,091 s on 8 vCPUs (AMD EPYC).", "ωB97X-D3(BJ) relaxations of an anion, with its vibrations, and its single points in four functionals and with spin–orbit coupling, in PySCF (21 atoms): 1,083 s on 8 vCPUs (AMD EPYC).", "ωB97X-D3(BJ) relaxations of a neutral species, with its vibrations, and its single points in four functionals and with spin–orbit coupling, and its ions at that structure, its Hartree–Fock orbitals and its dipole in small fields, in PySCF (10 atoms): 272 s on 4 vCPUs (AMD EPYC).", "ωB97X-D3(BJ) relaxations of a cation, with its vibrations, and its single points in four functionals and with spin–orbit coupling, in PySCF (10 atoms): 163 s on 4 vCPUs (AMD EPYC).", "ωB97X-D3(BJ) relaxations of an anion, with its vibrations, and its single points in four functionals and with spin–orbit coupling, in PySCF (10 atoms): 250 s on 4 vCPUs (AMD EPYC)."]}